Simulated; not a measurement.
{"material": "amorphous SiO₂/largely crystalline HfO₂ with an oxide layer of 75% Mg and 25% Ge", "family": "dipole layers between amorphous silica and largely crystalline hafnia", "design": {"dopant": "Ge", "codopant": "Mg", "share": 75}, "added_cations_1e14_per_cm2": {"Ge": 1.81, "Mg": 5.44}, "method": "Learned potentials made this structure. NEP89 quenched the two films, and PET-MAD relaxed them, and then, with every mass set to 25 u, melted the middle of the stack at 5000 K, held it at 3200 K for 4.5 ps, cooled it to 1400 K in 9 ps and then to 100 K, and relaxed it. r²SCAN at 500 eV (PAW, Γ point, dipole correction) then relaxed it for up to 12 steps, towards 0.12 eV/Å. Atoms tagged 0 stayed where the potentials put them, and those tagged 2 moved as one body. The undoped stacks' and crystalline oxides' values were calculated beforehand in the DFT code, with the same PAW files. A threshold shift is the vacuum step of a blank, which is the same stack with a layer of HfO₂, less this stack's.", "check_against_measurements": "This method missed its check: for six elements, differences between mean shifts were 0.32 V off, where 0.25 was allowed and predicting no change gives 0.44. That supports a large change's direction, and not its size. The other quantities are unchecked. No measured shift was compared for Ge.", "limits": "There is no silicon channel, gate metal or fixed charge, and the layer was put at the interface by hand. The potentials have no explicit long-range electrostatics. PET-MAD's energies favour large dipoles more than r²SCAN's do, so it probably exaggerates differences between layers. The slab's free faces can set its gap. The melt's height is fixed by an assumed volume for each oxide, which the added thickness mostly repeats.", "note": "This is one small glass. Its step scatters from glass to glass by 0.6 to 1.2 V, depending on the layer, so only the mean of many is a prediction. A state's shares are as the DFT code divides it among the atoms, and another division would give other shares.", "zero_of_the_shifts": "The blank only adds HfO₂ to HfO₂, which should shift nothing, yet its vacuum step lies 0.26 ± 0.05 V from that of the stack with no layer, for an unknown cause. So the zero of these shifts is unsure by about that much, and those from the blank were mostly more negative than the measured ones.", "threshold_shift_of_all_cells_V": {"mean": -0.305, "standard_error": 0.086, "cells": 127, "mean_from_the_stack_with_no_layer": -0.042}, "r2SCAN": {"vacuum_step_hafnia_less_silica_eV": -1.442, "slab_gap_eV": 4.118, "highest_filled_state_shares": {"O": 0.95, "Si": 0.03, "Hf": 0.0, "Mg": 0.01, "Ge": 0.01}, "lowest_empty_state_shares": {"O": 0.39, "Si": 0.0, "Hf": 0.61, "Mg": 0.0, "Ge": 0.0}, "threshold_shift_V": 0.694, "largest_force_left_eV_per_angstrom": 0.112, "dopants": {"Ge": {"effective_coordination_number": 3.9, "oxygen_bond_angstrom": 1.745, "share_of_its_oxygens_on_Si": 0.62, "share_of_its_oxygens_on_Hf": 0.12}, "Mg": {"effective_coordination_number": 4.28, "oxygen_bond_angstrom": 2.014, "share_of_its_oxygens_on_Si": 0.65, "share_of_its_oxygens_on_Hf": 0.29}}, "Si_O_Si_bridges": 41, "oxygens_on_one_Si": 14, "O_O_bonds": 0}, "structure_from_the_learned_potentials": {"cell_angstrom": [10.5, 10.5, 28.0], "elements": "O Si Si O Si Si O O O O O O O O Si Si O Si O O Si O Si O O O O O O O O O Si Si Si Si O Si O O O O O O O O O Si Si Si O O Si O Si Si Si O O Si O Si O O O O O O O O Si O O O O Hf O Hf Hf O O Hf O O Hf O O O O O O O O O Hf O O O O Hf Hf O Hf Hf Hf O O Hf O Hf O O Hf Hf Hf O Hf O Hf Hf O Hf O O O O O O O O O O O O Hf O O Hf O O Hf Hf O O Mg O Mg Mg O O Mg Ge Mg O O O O Ge O Mg O O", "tags": "001111010100100111101010100001111000001110011111100001000101111000001001212112212111211222221112121212211222212222211212111111122121111222211212111111111111111111", "positions_angstrom": [[3.792, 8.636, 7.834], [7.759, 6.128, 6.101], [9.867, 1.175, 9.66], [2.977, 7.858, 12.334], [0.134, 8.698, 9.185], [1.445, 8.304, 12.054], [2.529, 9.743, 5.905], [4.225, 4.936, 10.021], [0.84, 8.974, 7.708], [9.676, 7.402, 9.088], [9.82, 1.981, 8.237], [0.315, 0.647, 6.217], [1.157, 8.483, 10.439], [5.934, 2.507, 5.811], [5.158, 8.145, 8.575], [4.851, 9.883, 10.91], [8.213, 3.185, 12.462], [3.17, 1.203, 9.261], [3.445, 0.035, 10.387], [5.305, 6.587, 8.193], [0.206, 0.117, 13.737], [7.894, 6.068, 7.712], [5.245, 4.092, 10.947], [7.062, 10.428, 5.765], [6.12, 2.936, 10.05], [6.581, 5.103, 5.653], [7.075, 1.338, 7.963], [5.059, 8.904, 5.528], [7.426, 7.683, 5.692], [5.097, 8.458, 10.139], [5.377, 6.992, 12.757], [6.081, 0.355, 10.414], [8.45, 1.545, 12.317], [0.003, 4.905, 6.24], [1.467, 10.311, 6.99], [2.9, 5.617, 6.034], [6.392, 8.9, 7.833], [5.436, 4.038, 6.118], [0.65, 1.617, 10.5], [4.881, 9.574, 12.499], [8.538, 1.629, 10.596], [0.161, 3.307, 6.087], [8.515, 2.015, 5.914], [6.53, 5.058, 11.241], [0.848, 1.078, 14.861], [7.968, 2.946, 14.966], [2.834, 2.61, 9.994], [8.382, 4.074, 13.908], [6.051, 1.473, 9.232], [7.073, 1.446, 6.344], [10.377, 5.223, 7.839], [4.625, 1.343, 8.542], [3.629, 8.592, 6.198], [8.97, 5.08, 10.043], [6.535, 8.962, 6.194], [9.963, 1.967, 6.617], [4.356, 5.309, 8.458], [9.94, 1.155, 12.74], [9.2, 5.596, 5.519], [1.598, 2.821, 11.115], [9.583, 9.606, 14.262], [4.335, 8.15, 13.177], [9.783, 10.075, 9.472], [1.372, 5.433, 5.566], [4.016, 4.548, 5.447], [2.956, 5.472, 7.66], [5.168, 4.098, 7.734], [2.117, 0.875, 8.064], [9.386, 0.852, 16.685], [3.246, 7.139, 5.626], [9.157, 5.873, 8.692], [1.232, 9.72, 12.832], [4.229, 7.273, 22.553], [2.28, 3.612, 16.849], [0.731, 10.087, 22.508], [6.005, 10.349, 18.438], [4.185, 9.008, 18.825], [0.731, 3.468, 21.018], [4.231, 8.719, 21.031], [6.67, 0.906, 16.015], [5.983, 4.882, 20.536], [2.283, 4.918, 18.387], [8.006, 5.902, 17.798], [2.389, 9.037, 16.84], [4.23, 3.467, 21.02], [7.711, 0.937, 18.583], [0.808, 8.968, 18.921], [5.983, 10.132, 20.546], [0.73, 4.833, 22.493], [7.728, 10.087, 22.507], [7.733, 4.834, 22.493], [2.481, 4.881, 20.537], [0.356, 6.968, 15.37], [9.462, 8.558, 17.175], [2.51, 10.34, 18.397], [7.728, 2.029, 22.549], [2.789, 6.54, 17.318], [7.728, 7.274, 22.552], [4.31, 2.508, 14.8], [5.98, 6.129, 22.123], [7.506, 7.732, 17.059], [4.228, 2.027, 22.551], [0.731, 8.721, 21.033], [0.71, 1.936, 16.635], [7.873, 2.25, 16.97], [2.481, 2.352, 20.736], [9.481, 7.606, 20.741], [7.73, 8.72, 21.032], [9.479, 10.133, 20.551], [4.032, 2.564, 16.908], [5.98, 7.606, 20.74], [2.48, 10.134, 20.549], [9.48, 6.128, 22.123], [9.479, 0.886, 22.132], [2.48, 6.129, 22.123], [0.7, 0.911, 18.413], [9.541, 4.707, 18.429], [0.73, 2.029, 22.548], [9.48, 10.183, 18.4], [5.98, 0.882, 22.13], [6.007, 3.412, 16.955], [0.851, 7.683, 17.095], [2.274, 2.327, 12.541], [4.476, 1.154, 18.377], [0.762, 3.664, 18.987], [2.705, 4.763, 14.079], [7.764, 3.616, 18.877], [9.479, 2.354, 20.737], [4.234, 10.085, 22.505], [7.094, 5.077, 13.947], [4.231, 4.833, 22.493], [4.735, 3.46, 12.319], [0.488, 6.098, 18.292], [2.624, 1.132, 16.807], [6.133, 4.858, 18.32], [9.481, 4.881, 20.536], [5.978, 2.354, 20.737], [7.729, 3.468, 21.019], [2.481, 7.607, 20.741], [4.184, 4.024, 18.706], [4.169, 7.961, 16.768], [2.48, 0.884, 22.131], [7.64, 8.893, 18.892], [0.73, 7.273, 22.552], [9.395, 7.64, 14.073], [0.892, 4.22, 11.247], [7.914, 3.648, 10.57], [7.753, 10.041, 14.829], [7.314, 0.815, 13.164], [5.91, 9.064, 16.904], [10.04, 5.607, 11.7], [3.363, 3.321, 13.503], [6.215, 1.992, 14.405], [9.785, 4.815, 13.738], [8.412, 6.93, 12.356], [4.165, 8.158, 14.776], [0.532, 7.088, 12.628], [6.888, 6.206, 12.611], [5.591, 6.541, 17.378], [1.057, 5.684, 14.093], [7.688, 8.016, 15.152], [9.689, 3.416, 16.913]]}, "structure_after_r2SCAN": {"cell_angstrom": [10.5, 10.5, 28.0], "elements": "O Si Si O Si Si O O O O O O O O Si Si O Si O O Si O Si O O O O O O O O O Si Si Si Si O Si O O O O O O O O O Si Si Si O O Si O Si Si Si O O Si O Si O O O O O O O O Si O O O O Hf O Hf Hf O O Hf O O Hf O O O O O O O O O Hf O O O O Hf Hf O Hf Hf Hf O O Hf O Hf O O Hf Hf Hf O Hf O Hf Hf O Hf O O O O O O O O O O O O Hf O O Hf O O Hf Hf O O Mg O Mg Mg O O Mg Ge Mg O O O O Ge O Mg O O", "tags": "001111010100100111101010100001111000001110011111100001000101111000001001212112212111211222221112121212211222212222211212111111122121111222211212111111111111111111", "positions_angstrom": [[3.792, 8.636, 7.834], [7.759, 6.128, 6.101], [9.873, 1.145, 9.631], [3.024, 7.767, 12.181], [0.137, 8.673, 9.162], [1.485, 8.203, 11.949], [2.529, 9.743, 5.905], [4.224, 4.932, 10.02], [0.84, 8.974, 7.708], [9.654, 7.396, 9.094], [9.82, 1.981, 8.237], [0.315, 0.647, 6.217], [1.204, 8.417, 10.349], [5.934, 2.507, 5.811], [5.158, 8.145, 8.575], [4.841, 9.876, 10.9], [8.192, 3.076, 12.359], [3.173, 1.198, 9.252], [3.439, 0.037, 10.384], [5.305, 6.587, 8.193], [0.185, -0.016, 13.599], [7.894, 6.068, 7.712], [5.267, 4.072, 10.902], [7.062, 10.428, 5.765], [6.124, 2.923, 9.995], [6.581, 5.103, 5.653], [7.075, 1.338, 7.963], [5.059, 8.904, 5.528], [7.426, 7.683, 5.692], [5.098, 8.46, 10.132], [5.444, 6.962, 12.619], [6.068, 0.346, 10.407], [8.431, 1.436, 12.207], [0.003, 4.905, 6.24], [1.467, 10.311, 6.99], [2.9, 5.617, 6.034], [6.392, 8.9, 7.833], [5.436, 4.038, 6.118], [0.642, 1.62, 10.461], [4.863, 9.541, 12.485], [8.507, 1.566, 10.503], [0.161, 3.307, 6.087], [8.515, 2.015, 5.914], [6.564, 5.01, 11.188], [0.843, 0.94, 14.711], [7.94, 2.773, 14.816], [2.833, 2.612, 9.955], [8.374, 3.944, 13.805], [6.051, 1.454, 9.221], [7.073, 1.446, 6.344], [10.377, 5.223, 7.839], [4.625, 1.343, 8.542], [3.629, 8.592, 6.198], [8.984, 5.019, 10.002], [6.535, 8.962, 6.194], [9.963, 1.967, 6.617], [4.356, 5.309, 8.458], [9.903, 1.032, 12.612], [9.2, 5.596, 5.519], [1.607, 2.803, 11.074], [9.563, 9.46, 14.1], [4.352, 8.06, 13.057], [9.798, 10.046, 9.468], [1.372, 5.433, 5.566], [4.016, 4.548, 5.447], [2.956, 5.472, 7.66], [5.168, 4.098, 7.734], [2.117, 0.875, 8.064], [9.394, 0.632, 16.507], [3.246, 7.139, 5.626], [9.157, 5.873, 8.692], [1.249, 9.611, 12.724], [4.237, 6.98, 22.312], [2.29, 3.391, 16.613], [0.739, 9.794, 22.267], [6.028, 10.081, 18.207], [4.206, 8.722, 18.593], [0.739, 3.174, 20.777], [4.239, 8.426, 20.79], [6.657, 0.677, 15.836], [5.991, 4.589, 20.296], [2.28, 4.658, 18.162], [8.004, 5.623, 17.549], [2.406, 8.805, 16.633], [4.238, 3.174, 20.78], [7.715, 0.667, 18.388], [0.813, 8.688, 18.699], [5.991, 9.839, 20.306], [0.738, 4.54, 22.252], [7.736, 9.794, 22.267], [7.741, 4.541, 22.252], [2.489, 4.588, 20.296], [0.389, 6.767, 15.189], [9.468, 8.302, 16.955], [2.526, 10.093, 18.177], [7.736, 1.736, 22.308], [2.799, 6.302, 17.146], [7.736, 6.981, 22.311], [4.309, 2.319, 14.654], [5.988, 5.836, 21.882], [7.52, 7.463, 16.82], [4.236, 1.734, 22.31], [0.739, 8.428, 20.793], [0.717, 1.736, 16.502], [7.886, 2.007, 16.787], [2.489, 2.059, 20.495], [9.489, 7.313, 20.501], [7.738, 8.427, 20.791], [9.487, 9.84, 20.311], [4.037, 2.323, 16.74], [5.988, 7.313, 20.5], [2.488, 9.84, 20.308], [9.488, 5.835, 21.882], [9.487, 0.592, 21.892], [2.488, 5.836, 21.882], [0.708, 0.624, 18.224], [9.545, 4.465, 18.198], [0.738, 1.736, 22.307], [9.483, 9.918, 18.173], [5.988, 0.589, 21.889], [6.01, 3.161, 16.75], [0.888, 7.436, 16.914], [2.27, 2.257, 12.481], [4.485, 0.868, 18.178], [0.763, 3.368, 18.733], [2.811, 4.695, 13.994], [7.78, 3.345, 18.642], [9.487, 2.061, 20.497], [4.242, 9.792, 22.264], [7.109, 4.977, 13.871], [4.239, 4.54, 22.253], [4.773, 3.372, 12.245], [0.5, 5.831, 18.078], [2.619, 0.918, 16.633], [6.148, 4.602, 18.093], [9.489, 4.588, 20.295], [5.986, 2.06, 20.496], [7.737, 3.175, 20.778], [2.489, 7.314, 20.5], [4.186, 3.752, 18.479], [4.187, 7.708, 16.608], [2.488, 0.591, 21.89], [7.64, 8.605, 18.657], [0.738, 6.98, 22.311], [9.464, 7.498, 13.929], [0.946, 4.219, 11.238], [7.915, 3.593, 10.486], [7.703, 9.822, 14.62], [7.288, 0.671, 13.016], [5.944, 8.809, 16.667], [10.041, 5.541, 11.613], [3.396, 3.228, 13.409], [6.196, 1.808, 14.259], [9.78, 4.67, 13.626], [8.463, 6.83, 12.245], [4.154, 7.981, 14.638], [0.58, 6.981, 12.511], [6.939, 6.145, 12.563], [5.606, 6.283, 17.165], [1.098, 5.499, 13.906], [7.694, 7.786, 14.921], [9.686, 3.197, 16.681]]}, "run_times": ["melt and quench of 2 cells with the learned potential PET-MAD, 64 runs (162 atoms): 1,965 to 5,062 s each on 4 vCPUs (AMD EPYC, Intel Xeon).", "r²SCAN relaxation, 128 runs (162 atoms): 95 to 1,274 s each on 16 vCPUs (AMD EPYC, Intel Xeon).", "HSE06 single point, 3 runs (162 atoms): 422 to 584 s each on 16 vCPUs (AMD EPYC)."]}